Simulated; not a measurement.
{"series": "α-In₂Se₃-type Ga₂Te₃ (fourfold side down) on one layer, antiparallel, on a common lattice", "what_changes": "the lower layer", "about": "These values are gathered from the members' own records, and the series may have further members that aren't given here. A pair of members is compared in the methods that have both. The methods disagree on it if two put it in opposite orders, each by more than any stated margin, and it's otherwise too close to tell if one is within that margin. Signs are counted likewise. A percentage is null where the mean size is within the margin. Agreement between methods doesn't show that they're right.", "quantities": [{"quantity": "the size of the change in the potential's step between the two hollow stackings, in mV"}, {"quantity": "the binding energy, in meV/Å²"}, {"quantity": "the spacing in the lower hollow, in Å", "methods_and_checks": ["Plane-wave PAW DFT in VASP, for free-standing layers with static nuclei, each in its method's own structure. Any values in HSE06 or the RPA are instead single points on the r²SCAN+rVV10 structures. Each layer's type of structure is assumed, and it may never have been made in that form. r²SCAN+rVV10's steps are 10% off measured ones in bilayers and 20% in thicker stacks, for BN and dichalcogenides. It puts MoS₂'s above those of WS₂, MoSe₂ and WSe₂, where the one study of all four puts it lowest. Barriers, binding energies and gaps weren't checked against measurements, and the one wall's width that was is 51% too large. "], "members": [{"member": "α-In₂Se₃-type Ga₂Te₃ (fourfold side down)", "note": "In r²SCAN+rVV10, rev-vdW-DF2, rev-vdW-DF2 with spin–orbit coupling, optB86b-vdW and LDA a gap is under 0.15 eV, or closed. So small a gap is rough, since the k-mesh and the smearing can move it by a few hundredths of an eV or more. In rev-vdW-DF2 and LDA at least one stacking is a semimetal, so the barriers, and any energies from the usual k-points, are rough. Its own record lists a doubt.", "r²SCAN+rVV10": 3.431}, {"member": "α-In₂Se₃-type Ga₂Te₃ (fourfold side up)", "note": "In rev-vdW-DF2, rev-vdW-DF2 with spin–orbit coupling, optB86b-vdW and LDA a gap is under 0.15 eV, or closed. So small a gap is rough, since the k-mesh and the smearing can move it by a few hundredths of an eV or more. Its own record lists a doubt.", "r²SCAN+rVV10": 3.53}]}, {"quantity": "the gap in the hollow that is lower in r²SCAN+rVV10, in eV", "methods_and_checks": ["Plane-wave PAW DFT in VASP, for free-standing layers with static nuclei, each in its method's own structure. Any values in HSE06 or the RPA are instead single points on the r²SCAN+rVV10 structures. Each layer's type of structure is assumed, and it may never have been made in that form. r²SCAN+rVV10's steps are 10% off measured ones in bilayers and 20% in thicker stacks, for BN and dichalcogenides. It puts MoS₂'s above those of WS₂, MoSe₂ and WSe₂, where the one study of all four puts it lowest. Barriers, binding energies and gaps weren't checked against measurements, and the one wall's width that was is 51% too large. "], "members": [{"member": "α-In₂Se₃-type Ga₂Te₃ (fourfold side down)", "note": "In r²SCAN+rVV10, rev-vdW-DF2, rev-vdW-DF2 with spin–orbit coupling, optB86b-vdW and LDA a gap is under 0.15 eV, or closed. So small a gap is rough, since the k-mesh and the smearing can move it by a few hundredths of an eV or more. In rev-vdW-DF2 and LDA at least one stacking is a semimetal, so the barriers, and any energies from the usual k-points, are rough. Its own record lists a doubt.", "r²SCAN+rVV10": -0.074}, {"member": "α-In₂Se₃-type Ga₂Te₃ (fourfold side up)", "note": "In rev-vdW-DF2, rev-vdW-DF2 with spin–orbit coupling, optB86b-vdW and LDA a gap is under 0.15 eV, or closed. So small a gap is rough, since the k-mesh and the smearing can move it by a few hundredths of an eV or more. Its own record lists a doubt.", "r²SCAN+rVV10": 0.321, "HSE06": 0.657}]}]}